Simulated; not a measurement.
{"formula": "AgMg2AlTe4", "space_group": "I-42m", "property": "piezoelectric response", "method": {"name": "r²SCAN+rVV10, from the Berry phases and stresses of strained cells, the Born charges and the vibrations at Γ, at 0 K, with the response to a field in r²SCAN", "program": "dft", "known_error": "In our tests of r²SCAN on three crystals like wurtzite, d₃₃ was 2 to 20% from the measured one, and a soft crystal's coefficients, or those whose electrons' and atoms' parts largely cancel, can be much further off."}, "notes": ["The coefficients are the independent ones of one domain, in Voigt's notation, with x along a and y in the plane of a and b. e is for a held strain, and d for a free crystal.", "The values leave out spin–orbit coupling.", "The remaining notes are on the crystal's structure and ground state.", "r²SCAN+rVV10 puts Cu's and Ag's filled d levels too high, so such a compound's gap is typically 0.6 to 1.1 eV too narrow, and can close.", "With spin–orbit coupling a gap in r²SCAN+rVV10 is usually too narrow, so it needn't be nearer the real one than the gap without."], "caution": "Some of these results are doubtful; see the notes after them.", "values": {"largest_longitudinal_e_C_per_m2": 0.14, "largest_longitudinal_d_pC_per_N": 3.5, "largest_shear_d_pC_per_N": 7.2, "size_of_hydrostatic_d_pC_per_N": 0.0, "largest_longitudinal_g_mV_m_per_N": 48.4, "largest_thickness_coupling_k2_percent": 0.4, "largest_shear_thickness_coupling_k2_percent": 1.4, "largest_clamped_film_e31f_C_per_m2": 0.15, "largest_harvesting_figure_GPa": 0.3, "e_C_per_m2": {"e14": -0.14, "e36": -0.08}, "d_pC_per_N": {"d14": -7.2, "d36": -3.9}, "elastic_constants_GPa": {"C11": 55.9, "C12": 37.4, "C13": 37.7, "C33": 54.2, "C44": 19.8, "C66": 20.7}}, "structure": {"cell": {"a": 6.401, "c": 12.419}, "sites": [["Ag", "2a", 0, 0, 0], ["Mg", "4d", 0, 0.5, 0.25], ["Al", "2b", 0, 0, 0.5], ["Te", "8i", 0.2379, 0.2379, 0.3795]], "relaxed_in": "r²SCAN+rVV10", "starting_structure": "a calculated one from the Alexandria database"}, "ground_state": {"method": "r²SCAN+rVV10", "program": "dft", "energy_above_hull_meV_per_atom": 6, "magnetic_order": "none"}, "notes_on_the_results": {"notes": ["The longitudinal e is largest in size along (x, y, z) = (0.58, 0.58, 0.58), at −0.14 C/m². Of that, +0.53 comes from the electrons with the atoms held, and −0.67 from the atoms' shifts.", "A plate's most nearly longitudinal thickness vibration has a coupling k² of up to 0.4%, with the plate's normal along (x, y, z) = (0.58, 0.58, 0.58). Along it, the static permittivity with the cell held is 8.1, and the stiffness against stretching is 70 GPa. A shear thickness vibration's k² is up to 1.4%, with the normal along the lattice's [110]. Its motion is along (x, y, z) = (0.00, 0.00, 1.00), with an e of 0.14 C/m² in size and a stiffness at zero field of 19.8 GPa. The static permittivity along that normal is 8.1.", "In a film that its substrate holds in the plane, the transverse coefficient e₃₁,f, which is the charge on its faces for a stretch in the plane, is up to 0.15 C/m² in size, with the film's normal along (x, y, z) = (0.56, 0.56, 0.60). With that normal, e₃₁,f is +0.15 C/m² for a stretch along (x, y, z) = (−0.43, −0.43, 0.80), against +0.11 for one across that. Of the +0.15, −0.48 comes from the electrons with the atoms held, and +0.63 from the atoms' shifts. The harvesting figure e₃₁,f²/ε is up to 0.3 GPa, with the normal along (x, y, z) = (0.56, 0.56, 0.61), where the film's relative permittivity is 8.1.", "In size, the largest longitudinal d is 3.5 pC/N, along (x, y, z) = (0.58, 0.58, 0.58). The largest voltage coefficient g of a plate with electrodes on its faces, which is d over the free crystal's permittivity, both along its normal, is 48.4 mV m/N, along (x, y, z) = (0.58, 0.58, 0.58). The largest shear coefficient of any cut is 7.2 pC/N in size, with the field along a, and the shear in the plane normal to the field. The crystal isn't polar, so an equal pressure on all sides gives no polarisation.", "The electrons' and the atoms' parts largely cancel, so e and the figures that follow from it are rough."]}, "run_times": {"this_property": ["r²SCAN+rVV10 finite-difference Γ-point phonons with their ground state (8 atoms, 75 k-points): 2.0 min on 16 vCPUs (AMD EPYC).", "r²SCAN DFPT permittivity and Born charges with their ground state (8 atoms, 75 k-points, 144-point k-mesh for the field's response in a reduced basis): 3.1 min on 16 vCPUs (Intel Xeon).", "r²SCAN+rVV10 single point with Berry-phase polarisation, 5 runs (8 atoms, 4×4×4 k-mesh): 40 to 60 s each on 4 vCPUs (AMD EPYC), summing to 4.2 min.", "Together these used 99 vCPU-minutes."]}}